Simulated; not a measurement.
{"formula": "SrAl2", "space_group": "P4/nmm", "property": "electric field gradients and quadrupole couplings", "method": {"name": "r²SCAN", "program": "dft", "known_error": "In our tests on 74 crystals, 83 quadrupole couplings of various elements lay typically 10% from the measured ones, and within 25% four times in five, though small ones can be far off."}, "notes": ["The gradients are for atoms at rest. Vzz is the tensor's principal value of largest size. A coupling is the size of eQVzz/h, for the isotope's tabulated quadrupole moment Q (Stone, IAEA, INDC(NDS)-0833, 2021). A site's number counts its element's sites in the structure's order."], "caution": "Some of these results are doubtful; see the notes after them.", "structure": {"origin_choice": 2, "cell": {"a": 4.474, "c": 7.87}, "sites": [["Sr", "2c", 0.25, 0.25, 0.3246], ["Al", "2a", 0.75, 0.25, 0], ["Al", "2c", 0.25, 0.25, 0.7973]], "relaxed_in": "r²SCAN", "starting_structure": "a calculated one from the Alexandria database"}, "values": {"sites": {"Sr": {"Vzz_1e21_V_per_m2": 0.37, "asymmetry": 0.0, "isotope": "87Sr", "quadrupole_coupling_size_MHz": 2.73, "highest_NQR_line_MHz": 0.455}, "Al1": {"Vzz_1e21_V_per_m2": -1.95, "asymmetry": 0.0, "Vzz_axis": "along c", "isotope": "27Al", "quadrupole_coupling_size_MHz": 6.91, "highest_NQR_line_MHz": 2.07}, "Al2": {"Vzz_1e21_V_per_m2": -0.52, "asymmetry": 0.0, "Vzz_axis": "along c", "isotope": "27Al", "quadrupole_coupling_size_MHz": 1.84, "highest_NQR_line_MHz": 0.552}}}, "ground_state": {"method": "r²SCAN", "program": "dft", "energy_above_hull_meV_per_atom": 17, "magnetic_order": "none"}, "notes_on_the_results": {"notes": ["By Löwdin's projections, Al1's p orbital along the axis of Vzz holds 0.80 electrons, and the two across it 0.65 each on average; Al2's p orbital along the axis of Vzz holds 0.87 electrons, and the two across it 0.73 each on average. These counts move charge from anions to cations, so they compare only between sites with like neighbours, and to about 0.03 electron. In our tests an imbalance of under 0.2 electron followed the gradient poorly.", "At Sr, a coarser mesh of k-points may change the gradient by up to a quarter, or by 0.04 × 10²¹ V/m² where it is small.", "The remaining notes are on the crystal's structure and ground state.", "The crystal lies 17 meV per atom above another structure of this formula, one from the Materials Project in space group Imma."]}, "run_times": {"this_property": ["r²SCAN single point with electric field gradients (6 atoms, 2,366 k-points): 6 s on 16 vCPUs (Intel Xeon).", "r²SCAN single point with electric field gradients (6 atoms, 1,152 k-points): 13 s on 4 vCPUs (Intel Xeon).", "r²SCAN single point (6 atoms, 576 k-points): 14 s on 4 vCPUs (Intel Xeon).", "Together these used 3.4 vCPU-minutes."]}}